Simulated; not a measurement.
{"formula": "Ca2Pt3InGe4", "space_group": "P-4m2", "property": "relaxed structure and formation energy", "method": {"name": "r²SCAN", "program": "our DFT code", "known_error": "On alloys and other crystals with few anions or none in our tests, it missed measured formation enthalpies by 0.05 eV per atom and volumes by 1.5% on average. Its competing phases and elements may have used any of our builds. Put on one zero, their energies agreed within 0.13 meV per atom in nine of ten, but about one magnetic run in fifty ended in another state."}, "notes": ["A learned potential took the relaxation's first steps, and DFT finished it. No distortion of lower symmetry was looked for, except any that an order of spins or orbitals brings, so the crystal may be unstable against one.", "The values with spin–orbit coupling rest on a further run, with no atom moved. All the others leave it out. In our tests on six compounds, our DFT code and VASP differed by 0.01 eV per atom on average in the coupling's effect on the formation energy.", "The hull is built from a list of measured and predicted phases of these elements, in the same method. Most of those were relaxed by a learned potential and then loosely by DFT, which in a few left the potential's cell as it was.", "In our tests the cohesive energies of 22 transition metals missed by 0.4 eV per atom on average, and a compound carries its elements' errors in proportion.", "The states at the Fermi level are averaged over about 0.1 eV.", "A label such as Pt1 counts that element's sites, in the structure's order.", "The formation energy is relative to fcc Ca, fcc Pt, tetragonal In and diamond Ge.", "Our list of phases has no other structure of this formula, so none was compared."], "structure": {"cell": {"a": 4.28, "c": 10.721}, "sites": [["Ca", "2g", 0, 0.5, 0.2581], ["Pt", "1a", 0, 0, 0], ["Pt", "2g", 0, 0.5, 0.6205], ["In", "1b", 0.5, 0.5, 0], ["Ge", "1c", 0.5, 0.5, 0.5], ["Ge", "1d", 0, 0, 0.5], ["Ge", "2g", 0, 0.5, 0.8482]], "relaxed_in": "r²SCAN", "before_relaxation": {"source": "a calculated one from the Alexandria database", "space_group": "P-4m2", "cell": {"a": 4.307, "c": 10.884}, "sites": [["Ca", "2g", 0, 0.5, 0.2559], ["Pt", "1a", 0, 0, 0], ["Pt", "2g", 0, 0.5, 0.622], ["In", "1b", 0.5, 0.5, 0], ["Ge", "1c", 0.5, 0.5, 0.5], ["Ge", "1d", 0, 0, 0.5], ["Ge", "2g", 0, 0.5, 0.8479]]}}, "values": {"formation_energy_eV_per_atom": -0.711, "energy_above_hull_meV_per_atom": 64, "cohesive_energy_eV_per_atom": 4.62, "band_gap_eV": 0.0, "states_at_fermi_level_per_eV_per_atom": 0.38, "unenhanced_sommerfeld_coefficient_mJ_per_K2_per_mol_of_atoms": 0.9, "density_g_per_cm3": 9.05, "volume_Å3_per_atom": 19.64, "magnetic_order": "none", "formation_energy_with_spin_orbit_eV_per_atom": -0.697, "band_gap_with_spin_orbit_eV": 0.0, "states_at_fermi_level_with_spin_orbit_per_eV_per_atom": 0.37, "dimensions_of_bonding": 3, "is_polar": false, "nearest_neighbours_Å": {"Pt–Ge": 2.44, "In–Ge": 2.69, "Ca–Ge": 3.23}, "neighbours": {"Ca": "8 Ge (4 at 3.23 and 4 at 3.36 Å), 6 Pt (4 at 3.29 and 2 at 3.50 Å) and 2 In at 3.50 Å", "Pt1": "4 Ge at 2.69 Å, 4 In at 3.03 Å and 4 Ca at 3.50 Å", "Pt2": "5 Ge (1 at 2.44 and 4 at 2.50 Å) and 4 Ca at 3.29 Å", "In": "4 Ge at 2.69 Å, 4 Pt at 3.03 Å and 4 Ca at 3.50 Å", "Ge1 and Ge2": "4 Pt at 2.50 Å, 4 Ge at 3.03 Å and 4 Ca at 3.36 Å", "Ge3": "3 Pt (1 at 2.44 and 2 at 2.69 Å), 2 In at 2.69 Å and 4 Ca at 3.23 Å"}, "shortest_distances_of_other_pairs_Å": {"Pt–Pt": 3.98}, "lowest_mixture_of_other_formulas": [{"formula": "CaPtGe2", "space_group": "Immm", "share_of_atoms": 0.6, "formation_energy_eV_per_atom": -0.787, "structure_is_from": "the Materials Project"}, {"formula": "CaPt2Ge2", "space_group": "P2_1/c", "share_of_atoms": 0.25, "formation_energy_eV_per_atom": -0.848, "structure_is_from": "OQMD"}, {"formula": "PtIn2", "space_group": "Fm-3m", "share_of_atoms": 0.15, "formation_energy_eV_per_atom": -0.608, "structure_is_from": "the Materials Project"}], "energy_above_that_mixture_meV_per_atom": 64}, "notes_on_the_results": {"notes": ["No lower state came from starting with parallel spins."]}, "run_times": {"relaxation_and_ground_state": ["The learned potential PET-MAD, first guess at the structure, which DFT may not use (10 atoms): 16 s on 4 vCPUs (AMD EPYC).", "Our DFT code, r²SCAN single point, 5 runs (10 atoms): from 14 s (192 k-points, light settings) to 30 s (432 k-points) on 4 vCPUs (AMD EPYC), summing to 1.8 min.", "Our DFT code, r²SCAN relaxation, 2 runs (10 atoms): 13 s (196 k-points, 6 steps) and 16 s (432 k-points, 4 steps) on 16 vCPUs (AMD EPYC).", "Our DFT code, r²SCAN single point with band energies (10 atoms, 256 k-points, bands at 130 k-points): 17 s on 16 vCPUs (AMD EPYC).", "Our DFT code, r²SCAN single point with density of states (10 atoms, 147 k-points, 1,176-point k-mesh for the density of states): 15 s on 16 vCPUs (AMD EPYC).", "Our DFT code, r²SCAN+SOC single point with density of states (10 atoms, 147 k-points, 1,176-point k-mesh for the density of states): 50 s on 16 vCPUs (AMD EPYC).", "Together these used 38 vCPU-minutes."]}}